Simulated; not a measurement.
{"series": "Sc(Me-amd)Cp2* + H* → Sc(Me-amd)(Cp)* + CpH* (Me-amd is N,N'-dimethylacetamidinate, C4H9N2) (CpH is cyclopentadiene, C5H6) (Cp is cyclopentadienyl, C5H5), on the clean faces of conductors", "what_changes": "the face", "about": "These values are gathered from the members' own records, and the series may have further members that aren't given here. A pair of members is compared in the methods that have both. The methods disagree on it if two put it in opposite orders, each by more than any stated margin, and it's otherwise too close to tell if one is within that margin. Signs are counted likewise. A percentage is null where the mean size is within the margin. Agreement between methods doesn't show that they're right.", "quantities": [{"quantity": "the reaction's energy, in eV", "methods_and_checks": ["Plane-wave PAW DFT. rev-vdW-DF2 made the structures and vibrations, from starts that learned potentials proposed, and r²SCAN+rVV10, optB88-vdW and RPBE are single points on those structures. optB88-vdW is close kin to rev-vdW-DF2, so their agreement shows little, and RPBE has no dispersion, so it binds large fragments too weakly. A star marks what is adsorbed. Each fragment is alone in its cell on a clean face, where a film that grows is crowded and rough. Energies are electronic, with no zero-point energy unless they say so. Against 9 binding energies of H, O and small molecules on Ru, Rh and Ir, derived from measurements, the mean absolute error was 0.33 eV (29% of the mean size) in rev-vdW-DF2, 0.49 (43%) in r²SCAN+rVV10, 0.33 (29%) in optB88-vdW and 0.29 (25%) in RPBE. In rev-vdW-DF2, all of them were too strong. RPBE's error is mostly that of NH₃ and two alkanes, which it binds too weakly or not at all. In rev-vdW-DF2, 7 differences between them of over 0.2 eV (0.61 on average) were 25% off, and 100% had the right sign. So rev-vdW-DF2 missed our pass mark (0.2 eV and 25%, with differences under 50% off and 85% right in sign). Trends between faces are barely tested. No measured case had a halogen, a precursor or a large ligand, or was on Mo or a compound. In all 26 whole reactions that were checked against tabulated enthalpies (of metal halides, carbonyls and RuO₄), all four methods put the way from the gaseous precursor to the film too far uphill, by a mean 1.6 to 1.9 eV a molecule (47% to 57% of the mean size). Their spread doesn't show this error, and how it's shared among the steps is unknown."], "members": [{"member": "Al₃Sc(111)", "note": "Sc(Me-amd)Cp2* is taken as it lands from the gas, with no full bond from its Sc to the slab. A form with one may be much lower, and may be the one in which it lands on another face.", "rev-vdW-DF2": -0.29, "r²SCAN+rVV10": -0.25, "optB88-vdW": -0.22, "RPBE": 0.33}, {"member": "ScSi(010)", "note": "Sc(Me-amd)Cp2* has a ring that lies on the slab, and holds its Sc by only one carbon, so it's well on the way to splitting.", "rev-vdW-DF2": 0.27, "r²SCAN+rVV10": 0.37, "optB88-vdW": 0.36, "RPBE": 0.03}], "agreement": {"margin": 0.05, "all methods but RPBE": {"on_each_member's_sign": {"agree": 2, "disagree": 0}, "on_each_pair's_order": {"agree": 1, "disagree": 0}}, "all methods": {"on_each_member's_sign": {"agree": 0, "disagree": 1, "too_close_to_tell": 1}, "on_each_pair's_order": {"agree": 0, "disagree": 1}}, "r²SCAN+rVV10 against rev-vdW-DF2": {"on_each_member's_sign": {"agree": 2, "disagree": 0}, "on_each_pair's_order": {"agree": 1, "disagree": 0}, "mean_difference": 0.07, "mean_absolute_difference_as_percent_of_the_mean_size": 25.0, "mean_absolute_difference_in_changes_between_members_as_percent_of_their_mean_size": 10.7}, "optB88-vdW against rev-vdW-DF2": {"on_each_member's_sign": {"agree": 2, "disagree": 0}, "on_each_pair's_order": {"agree": 1, "disagree": 0}, "mean_difference": 0.08, "mean_absolute_difference_as_percent_of_the_mean_size": 28.6, "mean_absolute_difference_in_changes_between_members_as_percent_of_their_mean_size": 3.6}, "RPBE against rev-vdW-DF2": {"on_each_member's_sign": {"agree": 0, "disagree": 1, "too_close_to_tell": 1}, "on_each_pair's_order": {"agree": 0, "disagree": 1}, "mean_difference": 0.19, "mean_absolute_difference_as_percent_of_the_mean_size": 153.6, "mean_absolute_difference_in_changes_between_members_as_percent_of_their_mean_size": 153.6}}}, {"quantity": "the barrier, as the rise from the reactants to the highest of them, the top and the products, in eV", "methods_and_checks": ["Plane-wave PAW DFT. rev-vdW-DF2 made the structures and vibrations, from starts that learned potentials proposed, and r²SCAN+rVV10, optB88-vdW and RPBE are single points on those structures. optB88-vdW is close kin to rev-vdW-DF2, so their agreement shows little, and RPBE has no dispersion, so it binds large fragments too weakly. A star marks what is adsorbed. Each fragment is alone in its cell on a clean face, where a film that grows is crowded and rough. Energies are electronic, with no zero-point energy unless they say so. Against 15 barriers of small molecules on Ru, Rh, Ir and NiAl, derived from measurements (three are those of functionals that match molecular beams, one of them RPBE), the mean absolute error was 0.41 eV (46% of the mean size) in rev-vdW-DF2, 0.50 (55%) in r²SCAN+rVV10, 0.35 (39%) in optB88-vdW and 0.16 (18%) in RPBE. On average rev-vdW-DF2 put the 7 from the gas 0.56 eV (77%) too low, the 5 splittings on the surface 0.29 eV (31%) too low and the 3 recombinations 0.28 eV (22%) too high. In rev-vdW-DF2, 29 differences between them of over 0.2 eV (0.87 on average) were 58% off, and 86% had the right sign. So rev-vdW-DF2 missed our pass mark (0.2 eV and 25%, with differences under 50% off and 85% right in sign). RPBE met it. Trends between faces are barely tested. No measured case had a halogen, a precursor or a large ligand, or was on Mo or a silicide. In all 26 whole reactions that were checked against tabulated enthalpies (of metal halides, carbonyls and RuO₄), all four methods put the way from the gaseous precursor to the film too far uphill, by a mean 1.6 to 1.9 eV a molecule (47% to 57% of the mean size). Their spread doesn't show this error, and how it's shared among the steps is unknown."], "members": [{"member": "Al₃Sc(111)", "note": "On the lowest proposed path DFT couldn't converge this step's saddle, so the barrier is only an estimate, which may be too high or too low. Sc(Me-amd)Cp2* is taken as it lands from the gas, with no full bond from its Sc to the slab. A form with one may be much lower, and may be the one in which it lands on another face. ", "rev-vdW-DF2": 1.45, "r²SCAN+rVV10": 1.53, "optB88-vdW": 1.43, "RPBE": 1.45}, {"member": "ScSi(010)", "note": "On the lowest proposed path DFT couldn't converge this step's saddle, so the barrier is only an estimate, which may be too high or too low. Sc(Me-amd)Cp2* has a ring that lies on the slab, and holds its Sc by only one carbon, so it's well on the way to splitting. ", "rev-vdW-DF2": 2.17, "r²SCAN+rVV10": 2.27, "optB88-vdW": 2.23, "RPBE": 2.31}], "agreement": {"margin": 0.05, "all methods but RPBE": {"on_each_member's_sign": {"agree": 2, "disagree": 0}, "on_each_pair's_order": {"agree": 1, "disagree": 0}}, "all methods": {"on_each_member's_sign": {"agree": 2, "disagree": 0}, "on_each_pair's_order": {"agree": 1, "disagree": 0}}, "r²SCAN+rVV10 against rev-vdW-DF2": {"on_each_member's_sign": {"agree": 2, "disagree": 0}, "on_each_pair's_order": {"agree": 1, "disagree": 0}, "mean_difference": 0.09, "mean_absolute_difference_as_percent_of_the_mean_size": 5.0, "mean_absolute_difference_in_changes_between_members_as_percent_of_their_mean_size": 2.8}, "optB88-vdW against rev-vdW-DF2": {"on_each_member's_sign": {"agree": 2, "disagree": 0}, "on_each_pair's_order": {"agree": 1, "disagree": 0}, "mean_difference": 0.02, "mean_absolute_difference_as_percent_of_the_mean_size": 2.2, "mean_absolute_difference_in_changes_between_members_as_percent_of_their_mean_size": 11.1}, "RPBE against rev-vdW-DF2": {"on_each_member's_sign": {"agree": 2, "disagree": 0}, "on_each_pair's_order": {"agree": 1, "disagree": 0}, "mean_difference": 0.07, "mean_absolute_difference_as_percent_of_the_mean_size": 3.9, "mean_absolute_difference_in_changes_between_members_as_percent_of_their_mean_size": 19.4}}}]}